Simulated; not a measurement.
{"formula": "K2CoS2", "space_group": "Ibam", "property": "band gap", "method": {"name": "HSE06, without phonons or spin–orbit coupling", "program": "dft", "known_error": "In our tests on 44 magnetic insulators of 3d metals, HSE06 missed the measured gap, mostly an edge of absorption, by 0.7 eV on average, and was usually too wide."}, "notes": ["HSE06 can open a false gap in a magnetic chalcogenide, pnictide or intermetallic compound of V, Cr, Fe, Co or Ni that is really a metal, or make a real gap far too wide: in one of our tests three times the measured one.", "Excitations within a partly filled d shell can absorb light far below this gap.", "Coordinates of k are in the reciprocal axes of the conventional cell.", "The remaining notes are on the crystal's structure and ground state.", "r²SCAN+rVV10 can choose the wrong magnetic order, or give one to a crystal that really has none."], "structure": {"cell": {"a": 6.642, "b": 12.521, "c": 6.029}, "sites": [["K", "8j", 0.1629, 0.3533, 0], ["Co", "4a", 0, 0, 0.25], ["S", "8j", 0.184, 0.1008, 0]], "relaxed_in": "r²SCAN+rVV10", "starting_structure": "a calculated one from the Materials Project"}, "values": {"band_gap_eV": 3.7, "gap_type": "direct", "valence_top_at": "zone-boundary point k = (0.5, 0, 0.5)", "conduction_bottom_at": "zone-boundary point k = (0.5, 0, 0.5)", "least_direct_gap_eV": 3.7}, "ground_state": {"method": "r²SCAN+rVV10", "program": "dft", "energy_above_hull_meV_per_atom": 0, "band_gap_eV": 1.58, "magnetic_order": "antiferromagnetic"}, "notes_on_the_results": {"notes": ["The conduction bands are as low at a point near k = (0, 0.5, 0.25), to within 0.01 eV."]}, "run_times": {"this_property": ["HSE06 single point with band energies (10 atoms, 32 k-points, bands at 4 k-points, spin-polarised): 46 s on 16 vCPUs (AMD EPYC)."]}}